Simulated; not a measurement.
{"formula": "Mg2Ge", "space_group": "Fm-3m", "property": "the elastic constants, and the bulk, shear and Young's moduli", "method": {"name": "small strains, starting from the crystal as relaxed in r²SCAN+rVV10", "program": "our DFT code", "run_in": "r²SCAN+rVV10", "as_run": ["Our DFT code strained the relaxed crystal, in r²SCAN+rVV10."], "in_general": "The cell is strained slightly along each independent direction, its atoms are relaxed, and the elastic constants are read from the stresses, in the ground state's own method and magnetic order. The moduli are Hill's means for a dense polycrystal at 0 K. They say how a perfect crystal gives at first, and nothing of when it yields or breaks. Our DFT code, VASP or ABINIT gives the forces and stresses, and our own scripts fit the constants to them. Outside our DFT code they also relax the atoms, and they correct VASP's stress for its cutoff."}, "notes": ["Our DFT code strained the relaxed crystal, in r²SCAN+rVV10."], "values": {"bulk_modulus_in_GPa": 57, "shear_modulus_in_GPa": 50, "Young's_modulus_in_GPa": 116}, "structure": {"cell": {"a": 6.352}, "sites": [["Mg", "8c", 0.25, 0.25, 0.25], ["Ge", "4a", 0, 0, 0]], "relaxed_in": "r²SCAN+rVV10", "starting_structure": "a measured one from the Crystallography Open Database"}, "notes_on_the_results": {"notes": ["Elastic constants in GPa (atoms relaxed under strains of about 1%): C₁₁ = 126, C₁₂ = 22.3, C₄₄ = 49.3.", "A polycrystal, by Hill's mean: bulk modulus 56.7 GPa, shear modulus 50.2 GPa, Young's modulus 116 GPa, Poisson's ratio 0.16."]}, "run_times": {"this_calculation": ["Our DFT code, r²SCAN+rVV10 relaxation in a fixed cell for the elastic constants, 2 runs (3 atoms, 17×17×17 k-mesh, 3 steps): 64 to 65 s each on 16 vCPUs (Intel Xeon)."]}}